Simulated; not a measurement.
{"formula": "Ba2Pt2Au", "space_group": "C2/c", "property": "plasma frequency and Fermi velocity", "method": {"name": "r²SCAN", "program": "The DFT code and BoltzTraP2 26.3.1", "known_error": "In our tests on 28 metals, its plasma frequencies missed the measured ones by 13% in the median and were mostly too high, most of all in the magnets Fe and FeSn, at 1.7 and 2.6 times the measured."}, "notes": ["BoltzTraP2 interpolated the bands from 617 irreducible k-points. The sums over the Fermi surface are at 300 K, without spin–orbit coupling. The plasma frequency is Drude's, unscreened. All electrons are taken to have one mean free path λ, which isn't calculated. Correlations that make electrons heavier are left out."], "structure": {"cell": {"a": 9.998, "b": 5.988, "c": 8.942, "beta": 103.77}, "sites": [["Ba", "8f", 0.1503, 0.1418, 0.1535], ["Pt", "8f", 0.132, 0.3649, 0.5055], ["Au", "4e", 0, 0.6468, 0.25]], "relaxed_in": "r²SCAN", "starting_structure": "a calculated one from the Alexandria database"}, "values": {"plasma_frequency_eV": 2.44, "rms_fermi_velocity_1e5_m_per_s": 4.65, "resistivity_times_mean_free_path_1e-16_ohm_m2": 41.7, "lowest_plasma_frequency_eV": 1.78, "highest_plasma_frequency_eV": 3.23, "resistivity_times_mean_free_path_along_best_axis_1e-16_ohm_m2": 26.9, "resistivity_times_mean_free_path_along_worst_axis_1e-16_ohm_m2": 59.5}, "ground_state": {"method": "r²SCAN", "program": "dft", "energy_above_hull_meV_per_atom": 57, "magnetic_order": "none"}, "notes_on_the_results": {"notes": ["The plasma frequency is 3.23 eV at 8° from a, 2.06 along b and 1.78 at 8° from the normal to the ab plane, with a root mean square of 2.44. On their own k-mesh, these sums have 0.27 states per eV and atom at the Fermi level.", "The resistivity times λ is 26.9 × 10⁻¹⁶ Ω m² at 10° from a, 55.7 along b and 59.5 at 10° from the normal to the ab plane, with a harmonic mean of 41.7."]}, "run_times": {"this_property": ["r²SCAN single point with band energies, 5 runs (10 atoms, 192 k-points): from 16 s (bands at 88 k-points) to 60 s (bands at 617 k-points) on 16 vCPUs (Intel Xeon), summing to 2.8 min.", "BoltzTraP2, band interpolation and Boltzmann transport, 3 runs (10 atoms): from 3 s (3 bands, 88 irreducible k-points) to 4 s (4 bands, 617 irreducible k-points) on 4 vCPUs (AMD EPYC), summing to 10 s.", "Together these used 45 vCPU-minutes."]}}